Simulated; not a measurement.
{"formula": "Ca3MgSi2O8", "space_group": "C2/c", "property": "orbital make-up of the electronic states", "method": {"name": "r²SCAN, with Löwdin's projections of the states", "program": "our DFT code", "known_error": "In our tests on 61 crystals, our DFT code and VASP agreed within 0.05 eV on a centre and 1 point on a share nine times in ten, but another choice of orbitals often changes a share by 10 to 60% of itself, and typically moves a centre by 0.1 eV, or by 0.3 for an early metal's d and 0.7 for a metal's p."}, "notes": ["Our DFT code projects the states on free atoms' orbitals, made orthogonal by Löwdin's method, and our own script averages over energy, so counts and shares are approximate.", "A shell's centre is the mean energy of the middle 80% of its filled states, over all its element's atoms, and its marks are the means around their 10% and 90% points. Its count includes its share of the bonds, so a formally empty shell has one too.", "What a shell has below the lowest energy that is counted, as in the 2s bands of N, O and F, is left out, so its count can be short.", "Energies are from the valence-band top, and states are counted down to −12 eV. A shell may have gaps between its marks, so its centre is a mean and needn't be a level. Weight in a distant band can pull a mark far out, and the centre too.", "The shares of the highest filled and the lowest empty state are means over any states that are degenerate with them. Those within 0.3 eV can differ, since a flatter band nearby can outweigh that state.", "The empty d shell of Ca is projected on for the shares, and not for the counts.", "The d shell of Ca is wide enough to take in part of the neighbours' states, so its weight in the filled states can be too high.", "The remaining notes are on the crystal's structure and ground state.", "The gap in r²SCAN is typically 20 to 30% too narrow, by our tests."], "caution": "Some of these results are doubtful; see the notes after them.", "structure": {"cell": {"a": 9.394, "b": 5.273, "c": 13.258, "beta": 91.85}, "sites": [["Ca", "4e", 0, 0.0783, 0.25], ["Ca", "8f", 0.1753, 0.4829, 0.5873], ["Mg", "4a", 0, 0, 0], ["Si", "8f", 0.1519, 0.4791, 0.8626], ["O", "8f", 0.0548, 0.3177, 0.4246], ["O", "8f", 0.0788, 0.2013, 0.8758], ["O", "8f", 0.1646, 0.4145, 0.2499], ["O", "8f", 0.1949, 0.02, 0.0747]], "relaxed_in": "r²SCAN", "starting_structure": "a calculated one from the Open Quantum Materials Database"}, "values": {"filled_shells": {"Si 3p": {"electrons_per_atom": 0.9, "centre_eV": -3.57, "lower_mark_eV": -4.4, "upper_mark_eV": -1.9}, "O 2p": {"electrons_per_atom": 5.3, "centre_eV": -2.02, "lower_mark_eV": -4.5, "upper_mark_eV": -0.3}}, "shares_within_0.3_eV_of_the_valence_band_top_percent": {"O 2p": 96, "Ca 3d": 3, "the rest": 2}, "shares_within_0.3_eV_of_the_conduction_band_bottom_percent": {"Ca 3d": 20, "O 2p": 3, "Si 3p": 1, "the rest": 77}, "shares_of_the_highest_filled_state_percent": {"O 2p": 97, "Ca 3d": 2, "the rest": 1}, "shares_of_the_lowest_empty_state_percent": {"Ca 3d": 15, "O 2p": 1, "Si 3p": 1, "the rest": 83}}, "ground_state": {"method": "r²SCAN", "program": "our DFT code", "energy_above_hull_meV_per_atom": 18, "magnetic_order": "none"}, "notes_on_the_results": {"notes": ["The rest of the states lies in shells that aren't named, such as most elements' outer s, or in no orbital, as between the atoms. At the conduction-band bottom it is so large that the named shells are a poor description. Most metals' empty p shells aren't projected on, so their neighbours' counts and shares take in part of that weight."]}, "run_times": {"this_property": ["Our DFT code, r²SCAN single point with density of states, 2 runs (28 atoms, 108 k-points, 720-point k-mesh for the density of states): 48 to 49 s each on 16 vCPUs (AMD EPYC).", "Of these, the runs added for the analysis of the shells (methods run: r²SCAN) used 13 vCPU-minutes.", "Of these, the runs added for the analysis of the band edges (methods run: r²SCAN) used 13 vCPU-minutes.", "A calculation may also rest on runs that weren't added for it."]}}